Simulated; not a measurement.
{"material": "amorphous Zr₆₂Ta₂₄Hf₁₄ oxide", "nominal_atomic_percent": {"Hf": 4.49, "O": 67.95, "Ta": 7.69, "Zr": 19.87}, "how_its_cells_were_made": "The learned potential PET-MAD-S 1.6 cooled 6 melts of about 102 atoms (starting temperature 3900 to 4500 K) at 85 to 98 K/ps, with its pressure corrected to DFT's, to 45% of their starting temperature, and then to 300 K in a few ps. VASP, in r²SCAN+rVV10 without spin, then relaxed each glass's atoms and volume at 0 K. Springs kept the hot anions from pairing. So fast a quench leaves more disorder than a real glass has, and the composition may really crystallise or unmix.", "cell": "Number 5 of 6. One cell's values scatter about the glass's.", "atoms_in_the_cell": {"Hf": 4, "O": 70, "Ta": 8, "Zr": 21}, "structure": {"method": "A learned potential's quench, last relaxed in r²SCAN+rVV10 by our DFT code.", "cubic_cell_side_angstrom": 10.992, "positions_angstrom": {"Hf": [[4.84, 7.43, 10.45], [7.23, 3.79, 6.53], [2.82, 9.56, 8.32], [5.29, 3.8, 9.06]], "O": [[6.62, 0.21, 8.19], [10.31, 10.93, 0.56], [1.06, 9.78, 7.08], [3.83, 10.71, 6.87], [8.65, 9.99, 4.13], [5.03, 0.1, 0.18], [0.63, 5.95, 1.04], [1.43, 5.35, 9.25], [0.54, 4.06, 5.65], [5.6, 2.6, 7.41], [8.7, 5.81, 2.26], [9.95, 0.45, 5.91], [4.09, 2.28, 5.27], [8.88, 6.69, 8.31], [7.18, 10.84, 5.82], [10.11, 0.93, 8.47], [2.96, 0.46, 1.74], [10.89, 4.97, 3.52], [3.11, 6.51, 0.87], [1.19, 1.83, 5.29], [4.68, 8.57, 1.14], [0.73, 1.18, 2.81], [8.53, 5.17, 5.97], [9.77, 2.67, 4.52], [3.36, 9.21, 3.14], [6.79, 3.7, 2.59], [0.47, 3.53, 1.75], [10.81, 7.56, 4.96], [1.45, 2.44, 7.68], [10.85, 7.64, 9.74], [1.59, 10.34, 9.74], [10.26, 3.87, 8.27], [4.64, 9.31, 9.29], [0.08, 6.24, 7.01], [2.03, 6.46, 3.41], [8.32, 1.17, 2.66], [6.04, 6.18, 0.61], [2.91, 3.62, 0.46], [5.92, 7.32, 3.34], [7.59, 0.29, 0.38], [7.52, 7.57, 5.15], [9.56, 5.57, 10.56], [5.58, 8.73, 5.89], [5.06, 6.37, 7.13], [8.92, 3.33, 0.84], [1.78, 10.16, 4.59], [6.95, 4.49, 8.34], [4.42, 5.05, 2.74], [8.88, 8.45, 0.99], [5.93, 4.85, 5.04], [5.83, 2.88, 10.82], [6.61, 2.26, 4.93], [4.42, 5.64, 9.49], [8.45, 2.18, 6.77], [2.78, 7.71, 9.45], [6.76, 9.76, 2.57], [9.25, 9.07, 6.72], [2.98, 8.1, 6.92], [6.72, 8.15, 10.04], [10.73, 9.84, 3.03], [5.13, 10.57, 4.34], [8.59, 9.74, 9.3], [3.95, 7.25, 4.76], [0.9, 2.06, 10.43], [5.22, 1.72, 2.27], [3.71, 2.14, 9.49], [2.38, 3.62, 3.69], [1.51, 9.03, 1.27], [3.42, 4.08, 7.86], [2.48, 5.46, 5.97]], "Ta": [[1.51, 10.38, 2.67], [6.88, 9.37, 4.46], [0.87, 5.92, 4.87], [0.13, 0.46, 10.01], [9.98, 4.84, 1.33], [0.52, 2.83, 3.7], [10.51, 5.61, 8.76], [5.64, 6.76, 5.44]], "Zr": [[3.91, 7.25, 2.63], [4.02, 1.84, 0.46], [2.51, 3.31, 6.07], [2.19, 4.81, 1.92], [5.08, 3.27, 3.7], [4.8, 10.4, 2.14], [6.7, 5.69, 2.3], [8.77, 7.87, 10.12], [8.39, 1.22, 4.63], [3.14, 6.22, 7.88], [3.6, 9.29, 5.3], [10.95, 9.69, 5.51], [8.58, 10.82, 7.56], [9.19, 7.01, 6.33], [1.4, 7.55, 0.01], [2.08, 3.34, 9.39], [7.32, 2.2, 1.16], [5.42, 0.94, 6.36], [8.9, 10.2, 1.92], [10.59, 2.4, 6.7], [6.43, 10.21, 9.91]]}}, "density": {"method": "The volume that VASP's r²SCAN+rVV10 gave after the learned potential's quench.", "known_error": "It was 4% from the measured density (root mean square) in 45 oxide glasses and dense films.", "g_per_cm3": 6.5}, "thermal_conductivity": {"method": "Calculated by the harmonic theory of Allen and Feldman, in r²SCAN+rVV10 without spin, by our plane-wave PAW DFT code. That relaxed the cell's atoms again at its volume, to 0.003 eV/Å, and found its force constants by perturbation theory, at 500 eV and Γ. They were interpolated to 4×4×4 wavevectors, with the long-ranged forces of the Born charges. A mode's diffusivity sums its couplings to the others by the heat flux, and we gave that sum's delta function a Gaussian's standard deviation of 1.1 meV, which is four spacings of the lower half of the modes. The modes have Bose–Einstein statistics, and the structure is frozen at every temperature. Anharmonicity, the long free paths of sound waves, any electrons' heat and a film's interfaces are left out.", "known_error": "It usually reads low, and it failed its check on films. For about 55 bulk oxide glasses at room temperature, it gave a median 0.8 of the measured value, and 0.65 to 1.1 for eight in ten. About a quarter of those were measured as diffusivities, which we multiplied by our own heat capacities. For 19 oxide and nitride films the median was 0.8 too, but that range was 0.5 to 1.6, and it predicted the changes between one laboratory's films no better than assuming none. In–Zn and In–Ga–Zn oxides read 0.45 to 0.75, and no oxide of Hf or Zr could be checked. Other temperatures are nearly unchecked, and the cold values can be much lower still, as Si₃N₄'s was at 100 K.", "cautions": ["Some of these results are doubtful; see the notes after them."], "at_300_k_w_per_m_k": 0.879, "along_x_y_and_z_at_300_k_w_per_m_k": [0.887, 0.878, 0.872], "by_temperature_w_per_m_k": {"100 K": 0.421, "150 K": 0.594, "200 K": 0.721, "250 K": 0.813, "300 K": 0.879, "400 K": 0.963, "500 K": 1.01, "600 K": 1.04}, "notes_on_the_results": {"cautions": ["In this cell, some interpolated modes away from Γ are imaginary, and are left out."]}}, "dielectric_response": {"method": "Perturbation theory in r²SCAN+rVV10 by our DFT code, on a shifted 2×2×2 mesh, with the ions' part from the harmonic modes at Γ. One soft mode can dominate that part in a cell.", "known_error": "These weren't themselves checked against measurements. In 356 oxide cells both constants were a median 2% above those of a method in VASP, whose static constant erred by about 25% against measured oxides. That one was 1.6 to 1.8 times too high for five of nine films with much La or Zr, and only 0.4 to 0.6 of the four highest measured constants, those of Nb₂O₅, SrTa₂O₆, LaLuO₃ and a bismuth borate.", "electronic_dielectric_constant": 4.53, "static_dielectric_constant": 21.4, "mean_born_charges_e": {"Hf": 5.21, "O": -2.52, "Ta": 5.76, "Zr": 5.21}}, "run_times": ["r²SCAN+rVV10 relaxation, perturbation theory with a field and Allen–Feldman sums in our DFT code (103 atoms): 644 s on 16 vCPUs (AMD EPYC)."]}